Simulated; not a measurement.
{"formula": "C12H10N2O3", "space_group": "P-1", "property": "effective masses", "method": {"name": "r²SCAN+rVV10 without spin–orbit coupling or phonons, as the bare bands' conductivity masses, averaged over each edge's carriers at 300 K", "program": "The DFT code and BoltzTraP2 26.3.1"}, "notes": ["A carrier's mass is the harmonic mean over directions.", "The distance to the next band is the least at one k-point, among the states within 0.1 eV of the edge.", "A density-of-states mass gives the effective density of states at 300 K, and can lie under the conductivity mass where a band isn't parabolic.", "Values are capped at 50 mₑ. A heavier mass is only rough, and the interpolation's noise can make it far too light.", "Coordinates of k are in the reciprocal axes of the conventional cell.", "The remaining notes are on the crystal's structure and ground state.", "In a crystal of molecules, the gap in r²SCAN+rVV10 was typically 35 to 45% narrower than by G₀W₀ in our tests."], "structure": {"cell": {"a": 6.994, "b": 7.575, "c": 10.848, "alpha": 84.3, "beta": 82, "gamma": 62.74}, "sites": [["C", "2i", 0.2019, 0.4769, 0.2197], ["C", "2i", 0.2002, 0.3165, 0.2931], ["C", "2i", 0.2287, 0.0551, 0.7516], ["C", "2i", 0.2314, 0.6467, 0.0144], ["C", "2i", 0.2321, 0.4696, 0.09], ["C", "2i", 0.2314, 0.1456, 0.238], ["C", "2i", 0.2491, 0.0327, 0.6241], ["C", "2i", 0.2647, 0.2978, 0.0356], ["C", "2i", 0.2648, 0.1365, 0.1091], ["C", "2i", 0.2699, 0.7401, 0.8011], ["C", "2i", 0.281, 0.8524, 0.5845], ["C", "2i", 0.2958, 0.7028, 0.6731], ["H", "2i", 0.0762, 0.7792, 0.0295], ["H", "2i", 0.1757, 0.3265, 0.3933], ["H", "2i", 0.1832, 0.6071, 0.2639], ["H", "2i", 0.2069, 0.1934, 0.7858], ["H", "2i", 0.232, 0.0194, 0.295], ["H", "2i", 0.2451, 0.1524, 0.5595], ["H", "2i", 0.2922, 0.2903, 0.9351], ["H", "2i", 0.2906, 0.0046, 0.0641], ["H", "2i", 0.302, 0.8216, 0.4869], ["H", "2i", 0.357, 0.6815, 0.0383], ["O", "2i", 0.2732, 0.5998, 0.8852], ["O", "2i", 0.2771, 0.5119, 0.5287], ["O", "2i", 0.43, 0.3626, 0.695], ["N", "2i", 0.2344, 0.9152, 0.8379], ["N", "2i", 0.3363, 0.5135, 0.6303]], "relaxed_in": "r²SCAN+rVV10", "starting_structure": "a measured one from the Crystallography Open Database"}, "values": {"electron_mass_mₑ": 12, "electron_masses_by_direction_mₑ": {"at 4° from b": 4.8, "at 7° from the normal to the bc plane": 25, "normal to the ab plane": "over 50"}, "electron_density_of_states_mass_mₑ": 10, "effective_density_of_conduction_states_at_300_K_per_cm3": 8e+20, "conduction_bottom_at": "zone-boundary point k = (0.5, 0, 0)", "distance_to_the_next_conduction_band_eV": 0.05, "hole_mass_mₑ": 3.6, "hole_masses_by_direction_mₑ": {"along a": 1.5, "at 3° from the normal to the ac plane": 9.1, "at 5° from the normal to the ab plane": 13}, "hole_density_of_states_mass_mₑ": 3.8, "effective_density_of_valence_states_at_300_K_per_cm3": 1.9e+20, "valence_top_at": "zone-boundary point k = (0.5, 0, 0)", "distance_to_the_next_valence_band_eV": 0.34}, "ground_state": {"method": "r²SCAN+rVV10", "program": "dft", "energy_above_hull_meV_per_atom": 359, "magnetic_order": "none"}, "notes_on_the_results": {"notes": ["Electrons, whose edge lies at the zone-boundary point k = (0.5, 0, 0): 4.79 mₑ at 4° from b, 25.4 at 7° from the normal to the bc plane and 350 normal to the ab plane, with a harmonic mean of 12.0. Their density-of-states mass, with all bands and valleys, is 10.1 mₑ. At the edge's own wavevector, the next band lies 0.20 eV higher. Among the states within 0.1 eV of the edge, that vertical distance falls to about 0.05 eV.", "The remaining notes are on the crystal's structure and ground state.", "Its volume ends 8% smaller than in the measured structure from which it began. The calculation leaves out thermal and zero-point expansion."], "on_the_method": {"known_error": "We have no test on crystals of molecules or on bands as narrow as its electrons' and holes', whose masses depend strongly on the functional, and whose real carriers often hop as small polarons."}}, "run_times": {"this_property": ["r²SCAN+rVV10 single point with band energies, 4 runs (54 atoms, 24 k-points): from 25 s (bands at 62 k-points) to 53 s (bands at 320 k-points) on 16 vCPUs (Intel Xeon), summing to 2.7 min.", "BoltzTraP2, band interpolation and Boltzmann transport (54 atoms, 4 bands, 320 irreducible k-points): 3 s on 4 vCPUs (AMD EPYC).", "Together these used 44 vCPU-minutes."]}}